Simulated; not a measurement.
{"formula": "C7H7BF3KO", "space_group": "Pca2_1", "property": "band gap", "method": {"name": "HSE06, without phonons or spin–orbit coupling, but for the values that name the coupling", "program": "dft", "known_error": "In our tests on crystals other than halides to which it gave 4 to 6 eV, HSE06 missed 14 measured band gaps by 0.4 eV on average, nearly always too narrow, and 28 edges of absorption by as much, either way."}, "notes": ["HSE06's band edges were sought on its k-mesh, at points where the ground state's bands lie at or near their edges, and where its own levels pointed to a narrower gap. So a place that symmetry doesn't fix is usually taken from those bands, and is only rough.", "Coordinates of k are in the reciprocal axes of the conventional cell."], "structure": {"cell": {"a": 7.068, "b": 16.914, "c": 7.256}, "sites": [["K", "4a", 0.0637, 0.0798, -0.0183], ["H", "4a", 0.0676, 0.494, 0.503], ["H", "4a", 0.0959, 0.5935, 0.5781], ["H", "4a", 0.2233, 0.2411, 0.422], ["H", "4a", 0.2352, 0.3728, 0.5646], ["H", "4a", 0.2411, 0.6881, 0.4053], ["H", "4a", 0.2512, 0.8182, 0.264], ["H", "4a", 0.2544, 0.5528, 0.4115], ["B", "4a", 0.0133, 0.8884, 0.0029], ["C", "4a", 0.0005, 0.3511, 0.7455], ["C", "4a", 0.0121, 0.801, 0.0852], ["C", "4a", 0.1081, 0.5532, 0.4607], ["C", "4a", 0.1227, 0.2552, 0.5304], ["C", "4a", 0.1298, 0.3301, 0.6081], ["C", "4a", 0.1375, 0.7028, 0.3011], ["C", "4a", 0.1415, 0.7775, 0.22], ["O", "4a", 0.0192, 0.4251, 0.8171], ["F", "4a", 0.0806, 0.0561, 0.6237], ["F", "4a", 0.0872, 0.1068, 0.3333], ["F", "4a", 0.1956, 0.921, 0.974]], "relaxed_in": "r²SCAN+rVV10", "starting_structure": "a measured one from the Crystallography Open Database"}, "values": {"band_gap_eV": 4.99, "gap_type": "indirect, but nearly direct", "valence_top_at": "near k = (0.31, 0.5, 0)", "conduction_bottom_at": "zone-boundary point k = (0, 0.5, 0)", "least_direct_gap_eV": 5.0, "least_direct_gap_at": "zone-boundary point k = (0, 0.5, 0)", "band_gap_with_spin_orbit_eV": 4.99}, "ground_state": {"method": "r²SCAN+rVV10", "program": "dft", "energy_above_hull_meV_per_atom": 201, "band_gap_eV": 4.15, "magnetic_order": "none"}, "notes_on_the_results": {"notes": ["At their nearest, the two edges' k-points lie 0.28 Å⁻¹ apart.", "Spin–orbit coupling doesn't change the gap in r²SCAN on this structure, and so is taken not to change HSE06's."]}, "run_times": {"this_property": ["HSE06 single point with band energies (80 atoms, 8 k-points, bands at 6 k-points): 46 s on 32 vCPUs (AMD EPYC).", "r²SCAN single point, 2 runs (80 atoms): 11 s (12 k-points) and 26 s (60 k-points) on 16 vCPUs (AMD EPYC).", "r²SCAN single point with band energies, 2 runs (80 atoms, 12 k-points): 18 s (bands at 12 k-points) and 29 s (bands at 34 k-points) on 16 vCPUs (AMD EPYC).", "r²SCAN+SOC single point with band energies (80 atoms, 12 k-points, with a search for the band edges over many further k-points): 5.3 min on 16 vCPUs (AMD EPYC).", "Together these used 2.2 vCPU-hours.", "Of these, the runs added for a study of the band edges with spin–orbit coupling (methods run: r²SCAN, r²SCAN+SOC) used 1.8 vCPU-hours.", "A calculation may also rest on runs that weren't added for it."]}}